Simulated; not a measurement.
{"formula": "Zn2Fe3CrO8", "space_group": "R-3m", "property": "refractive index and optical absorption", "method": {"name": "r²SCAN+U by independent particles, moved to HSE06's gap, without excitons, local fields, phonons or spin–orbit coupling", "program": "dft", "known_error": "We have no test on magnets, and in our tests on 54 other crystals with direct gaps over 1.2 eV, it missed the refractive index measured below the gap by 3% on average."}, "notes": ["In a magnet one shift for all transitions is crude, and those within an ion's own shell, which colour many such crystals, are missing.", "The onsets share the error of HSE06's gap. In our tests on 44 magnetic insulators of 3d metals, HSE06 missed the measured gap, mostly an edge of absorption, by 0.7 eV on average, and was usually too wide.", "Coordinates of k are in the reciprocal axes of the conventional cell.", "The remaining notes are on the crystal's structure and ground state.", "In our tests on oxides, the gap in r²SCAN with a U missed measured ones by 0.5 eV on average, and was about as often too wide as too narrow.", "r²SCAN+U can choose the wrong magnetic order, or give one to a crystal that really has none."], "values": {"refractive_index_at_long_wavelengths": 2.13, "electronic_permittivity": 4.52, "refractive_index_at_589_nm": 2.21, "refractive_index_at_589_nm_by_polarisation": {"across c": 2.21, "along c": 2.23}, "birefringence_at_long_wavelengths": 0.011, "birefringence_at_589_nm": 0.018, "abbe_number": 16, "onset_of_direct_absorption_at_1_per_μm_eV": 3.07, "onset_above_band_gap_eV": 0.2, "onset_of_direct_absorption_at_10_per_μm_eV": 3.93, "direct_absorption_at_589_nm_per_μm": 0, "efficiency_of_an_ideal_solar_cell_0.5_μm_thick_by_direct_absorption_percent": 3.5}, "structure": {"cell": {"a": 5.958, "c": 14.552}, "sites": [["Zn", "6c", 0, 0, 0.3745], ["Fe", "9d", 0.5, 0, 0.5], ["Cr", "3a", 0, 0, 0], ["O", "6c", 0, 0, 0.2399], ["O", "18h", 0.1522, 0.8478, 0.0851]], "relaxed_in": "r²SCAN+U (U = 2.5 eV on Fe and 1 eV on Cr)", "starting_structure": "a calculated one from the Materials Project"}, "ground_state": {"method": "r²SCAN+U", "program": "dft", "energy_above_hull_meV_per_atom": 0, "magnetic_order": "ferrimagnetic"}, "notes_on_the_results": {"notes": ["Every transition is moved up by 1.08 eV, which makes the least direct gap 3.06 eV, as in HSE06. The band gap in HSE06 is 2.87 eV, and without phonons nothing is absorbed between the two.", "The transition across r²SCAN+U's least direct gap, at the zone-boundary point k = (0, 0, 1.5), is weak: its Kane energy 2|p|²/m is 0.18 eV, as a mean over polarisations (0.17 across c and 0.21 along c). Several states lie at each end, and the Kane energy is summed over those at one end. The first transition at that point whose mean Kane energy is 1 eV or more lies 2.02 eV higher.", "The polarisations' onsets lie close together: their spread, from where one reaches 1 per μm to where all do, is 0.02 eV.", "Up to 10 eV, the mean ε₂, smoothed, has peaks of 3.6 at 5.1 eV, 6.5 at 6.8 eV and 4.2 at 8.4 eV.", "Sunlight (AM1.5G) offers 2.6 mA/cm² above the band gap of 2.87 eV, of which a film 500 nm thick on a mirror, with no reflection at its front, absorbs 1.5 by direct transitions. With only the radiative loss of a perfect absorber with that gap, a film's efficiency would be 3.5%."]}, "run_times": {"this_property": ["HSE06 single point with band energies (14 atoms, 4×4×4 k-mesh, bands at 2 k-points, spin-polarised): 37 s on 16 vCPUs (Intel Xeon 6975P-C).", "r²SCAN+U single point with independent-particle optics, 2 runs (14 atoms, 7×7×7 k-mesh, spin-polarised): 25 s (1 k-point for the optics, 40 empty bands) and 4.1 min (56 empty bands) on 16 vCPUs (AMD EPYC).", "Together these used 82 vCPU-minutes."]}}